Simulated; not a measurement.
{"formula": "Cs2CdTiS4", "space_group": "Fddd", "property": "spin–orbit splittings at the band edges", "method": {"name": "r²SCAN with spin–orbit coupling", "program": "dft", "known_error": "In our tests on 11 semiconductors with no atom heavier than tellurium, r²SCAN's split-off energies were typically 5% under the measured ones (in Carrier and Wei, arXiv:cond-mat/0403409), while its gaps are usually too narrow, and its spin splittings have had only one test against measurement (Sakano et al., arXiv:1205.3005)."}, "notes": ["The bands, and so the gap, were made self-consistent with spin–orbit coupling, with no atom moved.", "The crystal has an inversion, which with time reversal keeps every level twofold, so no band's spins are split.", "Coordinates of k are in the reciprocal axes of the conventional cell.", "The remaining notes are on the crystal's structure and ground state.", "The gap in r²SCAN+rVV10 is typically 20 to 30% too narrow, by our tests."], "structure": {"origin_choice": 2, "cell": {"a": 5.975, "b": 13.914, "c": 24.351}, "sites": [["Cs", "16g", 0.125, 0.125, 0.3012], ["Cd", "8a", 0.125, 0.125, 0.125], ["Ti", "8b", 0.125, 0.125, 0.625], ["S", "32h", 0.094, 0.2786, 0.8218]], "relaxed_in": "r²SCAN+rVV10", "starting_structure": "a calculated one from the Alexandria database"}, "values": {"r²SCAN_gap_without_the_coupling_eV": 2.53, "r²SCAN_gap_with_the_coupling_eV": 2.53, "valence_top_at": "near k = (0.53, 0.03, 0.01)", "conduction_bottom_at": "Γ", "valence_spin_splitting_meV": 0, "valence_spin_splitting_coefficient_α_eV_Å": 0, "conduction_spin_splitting_meV": 0, "conduction_spin_splitting_coefficient_α_eV_Å": 0}, "ground_state": {"method": "r²SCAN+rVV10", "program": "dft", "energy_above_hull_meV_per_atom": 32, "magnetic_order": "none"}, "notes_on_the_results": {"notes": ["Without the coupling, neither edge is a threefold level that lies clear of the other bands, so no split-off energy is given."]}, "run_times": {"this_property": ["r²SCAN single point, 2 runs (16 atoms): 23 s (20 k-points) and 24 s (80 k-points) on 4 vCPUs (Intel Xeon).", "r²SCAN single point with band energies, 3 runs (16 atoms, 20 k-points): from 7 s to 14 s (both of those: bands at 45 k-points) on 16 vCPUs, summing to 34 s.", "r²SCAN single point with band energies (16 atoms, 20 k-points, bands at 15 k-points): 29 s on 4 vCPUs (Intel Xeon).", "r²SCAN+SOC single point with band energies (16 atoms, 20 k-points, with a search for the band edges over many further k-points): 23 s on 16 vCPUs (AMD EPYC).", "Together these used 20 vCPU-minutes."]}}